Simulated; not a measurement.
{"formula": "Ru2Te3Se", "space_group": "Pm", "property": "Bader charges", "method": {"name": "r²SCAN+rVV10, with Bader's analysis of the density", "program": "our DFT code", "known_error": "In our tests on over 100 crystals, our DFT code's and VASP's mean charges of an element differed by 0.01 e in the median, and by about 0.3 e at most, in perchlorates, where our DFT code's match a calculation with all the electrons."}, "notes": ["Sites are numbered by element in the order of the structure's list, and are given only where an element's atoms differ by 0.05 e or more.", "A Bader charge is not an oxidation state: in a salt it's usually smaller, and in an alloy it also counts how the atoms share the space.", "Our own script averages the atoms' charges, and gives any maximum of the density on a bond between two like atoms of a non-metal or metalloid to those atoms.", "Electrons between the atoms, as in an electride, count as an atom's unless the density has a maximum there.", "The values leave out spin–orbit coupling."], "structure": {"cell": {"a": 5.985, "b": 3.77, "c": 6.143, "beta": 91.72}, "sites": [["Ru", "1a", 0, 0, 0], ["Ru", "1b", 0.0022, 0.5, 0.6126], ["Te", "1a", 0.2989, 0, 0.7145], ["Te", "1a", 0.7843, 0, 0.3844], ["Te", "1b", 0.2227, 0.5, 0.2232], ["Se", "1b", 0.7375, 0.5, 0.8963]], "relaxed_in": "r²SCAN+rVV10", "starting_structure": "a calculated one from the Open Quantum Materials Database"}, "values": {"mean_charges_e": {"Ru": 0.08, "Te": 0.06, "Se": -0.34}, "charges_of_unlike_sites_e": {"Ru1": 0.11, "Ru2": 0.05, "Te1": 0.09, "Te2": 0.06, "Te3": 0.04}, "mean_basin_volumes_Å3": {"Ru": 16.1, "Te": 27.7, "Se": 23.2}}, "ground_state": {"method": "r²SCAN+rVV10", "program": "our DFT code", "energy_above_hull_meV_per_atom": 141, "magnetic_order": "none"}, "run_times": {"this_property": ["Our DFT code, r²SCAN+rVV10 single point with Bader charges (6 atoms, 648 k-points): 12 s on 16 vCPUs (AMD EPYC)."]}}